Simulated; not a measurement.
{"formula": "NaTlWF6", "space_group": "P-31c", "property": "magnetic ground state among collinear orders", "method": {"name": "r²SCAN+U (U = 3 eV on W)", "program": "dft", "known_error": "On oxides and halides with a U in our tests, it told rightly whether a magnet has a net moment or is an antiferromagnet in 158 of 184, missed measured ordered moments by 0.3 μB on average, and gave an order to 10 of 11 that really have none. Its competing phases and elements may have used any of our builds. Put on one zero, their energies agreed within 0.13 meV per atom in nine of ten, but about one magnetic run in fifty ended in another state."}, "notes": ["The moments are spins alone, and a site's is that within a sphere whose radius is about 0.4 of its atom's shortest bond. That holds only a third to three quarters of a 4d or 5d ion's spin.", "The values with spin–orbit coupling rest on a further run, with no atom moved and the spins started along c. All the others leave it out.", "The gap in r²SCAN+U may be too narrow, but a U on Mo or W can also open a gap in a crystal that is really a metal.", "The magnetic orders were compared without spin–orbit coupling, which is strong on W, and can change which is lowest."], "caution": "Some of these results are doubtful; see the notes after them.", "structure": {"cell": {"a": 5.745, "c": 11.713}, "sites": [["Na", "2c", "1/3", "2/3", 0.25], ["Tl", "2b", 0, 0, 0], ["W", "2d", "2/3", "1/3", 0.25], ["F", "12i", 0.0432, 0.392, 0.653]], "relaxed_in": "r²SCAN+U (U = 3 eV on W)", "starting_structure": "a calculated one from the Alexandria database"}, "values": {"magnetic_order": "ferromagnetic", "kind_of_order_is_decided_in_this_method": false, "net_moment_μB_per_formula_unit": 2.0, "magnetisation_T": 0.14, "site_moments_μB": {"W": 0.95, "F": 0.03}, "with_spin_orbit": {"sizes_of_spin_moments_μB": {"W": 0.92}, "net_spin_moment_μB_per_formula_unit": 1.92}, "without_it_on_the_same_k_points": {"sizes_of_spin_moments_μB": {"W": 0.95}, "net_spin_moment_μB_per_formula_unit": 2.0}}, "ground_state": {"method": "r²SCAN+U", "program": "dft", "energy_above_hull_meV_per_atom": 31}, "notes_on_the_results": {"notes": ["The lowest orders that were compared lie within 1 meV per magnetic atom of each other, so in this method the crystal would order only below about 10 K, if at all, unless other pairs of spins couple more strongly.", "The magnetic order is undecided, since the lowest states are too close to rank with confidence. One of them has opposed spins and no net moment, and the values are for another.", "This is the lowest state found from seven collinear starts. The gap depends on the order: in r²SCAN+U and on the same k-points, another state, with opposed spins and no net moment, has a gap that is 0.13 eV wider.", "The electrons with a U may settle in several states, and this is the lowest that a search found in this cell."]}}